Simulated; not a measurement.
{"formula": "Cs2CaIBr3", "space_group": "Immm", "property": "spin–orbit splittings at the band edges", "method": {"name": "r²SCAN with spin–orbit coupling", "program": "dft", "known_error": "In our tests on 11 semiconductors with no atom heavier than tellurium, r²SCAN's split-off energies were typically 5% under the measured ones (in Carrier and Wei, arXiv:cond-mat/0403409), while its gaps are usually too narrow, and its spin splittings have had only one test against measurement (Sakano et al., arXiv:1205.3005)."}, "notes": ["The bands, and so the gap, were made self-consistent with spin–orbit coupling, with no atom moved.", "The crystal has an inversion, which with time reversal keeps every level twofold, so no band's spins are split.", "Coordinates of k are in the reciprocal axes of the conventional cell.", "The remaining notes are on the crystal's structure and ground state.", "The gap of a halide in r²SCAN+rVV10 is typically 25 to 35% too narrow, by our tests.", "With spin–orbit coupling a gap in r²SCAN+rVV10 is usually too narrow, so it needn't be nearer the real one than the gap without."], "structure": {"cell": {"a": 5.645, "b": 6.011, "c": 18.017}, "sites": [["Cs", "4i", 0, 0, 0.355], ["Ca", "2a", 0, 0, 0], ["I", "2d", 0.5, 0, 0.5], ["Br", "2b", 0, 0.5, 0.5], ["Br", "4i", 0, 0, 0.1595]], "relaxed_in": "r²SCAN+rVV10", "starting_structure": "a calculated one from the Alexandria database"}, "values": {"r²SCAN_gap_without_the_coupling_eV": 4.83, "r²SCAN_gap_with_the_coupling_eV": 4.68, "valence_top_at": "zone-boundary point k = (0.5, 0.5, 0)", "conduction_bottom_at": "Γ", "valence_spin_splitting_meV": 0, "valence_spin_splitting_coefficient_α_eV_Å": 0, "conduction_spin_splitting_meV": 0, "conduction_spin_splitting_coefficient_α_eV_Å": 0}, "ground_state": {"method": "r²SCAN+rVV10", "program": "dft", "energy_above_hull_meV_per_atom": 63, "magnetic_order": "none"}, "notes_on_the_results": {"notes": ["Without the coupling, neither edge is a threefold level that lies clear of the other bands, so no split-off energy is given."]}, "run_times": {"this_property": ["r²SCAN single point, 2 runs (7 atoms): 10 s (32 k-points) and 23 s (144 k-points) on 4 vCPUs (Intel Xeon).", "r²SCAN single point with band energies, 2 runs (7 atoms, 32 k-points): 11 s (bands at 61 k-points) and 15 s (bands at 24 k-points) on 4 vCPUs.", "r²SCAN+SOC single point with band energies (7 atoms, 32 k-points, with a search for the band edges over many further k-points): 10 s on 16 vCPUs (Intel Xeon).", "Together these used 6.6 vCPU-minutes."]}}